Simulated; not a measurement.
{"formula": "Rb2Na3I5", "space_group": "C2/m", "property": "band gap", "method": {"name": "HSE06, without phonons or spin–orbit coupling, but for the values that name the coupling", "program": "dft"}, "notes": ["The change that spin–orbit coupling makes to the gap is from HSE06 made self-consistent with it."], "values": {"band_gap_eV": 4.57, "gap_type": "direct", "valence_top_at": "Γ", "conduction_bottom_at": "Γ", "least_direct_gap_eV": 4.57, "band_gap_with_spin_orbit_eV": 4.29, "least_direct_gap_with_spin_orbit_eV": 4.29}, "structure": {"cell": {"a": 16.89, "b": 4.74, "c": 12.089, "beta": 125.18}, "sites": [["Rb", "4i", 0.1711, 0, 0.767], ["Na", "2a", 0, 0, 0], ["Na", "4i", 0.3862, 0, 0.6256], ["I", "2d", 0, 0.5, 0.5], ["I", "4i", 0.1942, 0, 0.3079], ["I", "4i", 0.4116, 0, 0.0832]], "relaxed_in": "r²SCAN+rVV10", "starting_structure": "a calculated one from the Alexandria database"}, "ground_state": {"method": "r²SCAN+rVV10", "program": "dft", "energy_above_hull_meV_per_atom": 22, "band_gap_eV": 4.12, "band_gap_with_spin_orbit_eV": 3.87, "magnetic_order": "none"}, "notes_on_the_results": {"on_the_method": {"known_error": "In our tests on ten ionic halides to which it gave 4 to 6 eV, HSE06 was 1.1 to 2.6 eV narrower than the measured band gap."}}, "run_times": {"this_property": ["HSE06 single point with band energies (10 atoms, 24 k-points, bands at 4 k-points): 22 s on 16 vCPUs (Intel Xeon).", "HSE06 single point (10 atoms, 16 k-points): 15 s on 16 vCPUs (Intel Xeon).", "HSE06+SOC single point (10 atoms, 16 k-points): 85 s on 16 vCPUs (Intel Xeon).", "Together these used 33 vCPU-minutes."]}}